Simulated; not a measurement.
{"title": "Diffusion of V through RhAl, by Rh vacancies", "series": ["Guests in RhAl, on the Rh site", "V in intermetallic compounds, on a host atom's site"], "method": "Plane-wave PAW DFT in our DFT code, in a neutral periodic cell of the ideal crystal, of fixed size, at 0 K, with no zero-point energy or spin–orbit coupling. The learned potential PET-OMat-S 1.0 proposed starting structures, and gives none of the values. r²SCAN relaxed them with quicker settings: a 2×2×2 k-mesh, a smearing of 0.2 eV, coarser grids, larger cores for a host's late metals, and plane waves that fade out around 390 eV. r²SCAN's energies are single points at those structures, on a 8×8×8 mesh (interpolated from a coarser one) with that cutoff at 450 eV and a search for lower electronic and magnetic states, and are extrapolated from a smearing of 0.1 eV to none. PBEsol, RPBE and optB86b-vdW gave single points on the coarse mesh, with spin only where r²SCAN has moments and with those structures stretched to each one's own lattice, and take r²SCAN's correction for the mesh.", "search": "The potential found 8 forms and tried 40 paths between them. r²SCAN then made 7 relaxations, screened the saddles that could matter by single points, and made 4 climbing-image elastic bands, from bent starts. No saddle's vibrations were calculated. The search allows one vacancy, within 5.4 Å of the guest, and at most one host atom on a wrong site, so it leaves out clusters of vacancies. This is diffusion through the perfect lattice, while in a real film grain boundaries are often much faster.", "definitions": "The migration barrier is the highest saddle of the lowest path found on which the guest can travel without end, over the defect's lowest form. The pair has to travel as a whole, so the vacancy must also get round the guest, or leave it and come back. A binding energy is positive where the two attract. The activation energies are the highest saddle over the lone guest on its site, with and without the cost of making the vacancy, and hold at low temperature while few guests are paired. But where a vacancy costs less than the binding energy, most guests on these sites are paired in equilibrium, so the one with equilibrium vacancies counts from the pair, and equals the migration barrier. Clusters aren't allowed for. A guest that prefers another sort of site has to pay that difference too. A removed host atom goes to a reservoir at either of two limits. Each is where the host meets that pure element (face-centred cubic Rh; face-centred cubic Al) or, if that comes first, where the other element's vacancies cost nothing. Each method has its own limits, which are named as in r²SCAN. These are outer bounds, which ignore antisites, the host's other compounds and any that the guest would form. A relaxation volume is by how much the defect would swell a free crystal, and directions are on the conventional cell's three axes.", "known_errors": "Against measurements, the main method's activation energies with equilibrium vacancies, taken at a pure element's chemical potential or midway between the two and not at these records' narrower limits, were 51% off on average (2.25 eV, and at worst 101% too high, for Mo in MoSi₂) for 10 cases in TiC, ZrC, NbC, NiAl, MoSi₂, TiSi₂, CoSi₂ and TiN, and 9 were too high. That misses our mark for the values. The other functionals erred alike. The cell's size and the search's limits explain a part. The rest, which wasn't tested, is probably that real samples are off stoichiometry, and diffuse by clusters of defects or along boundaries. So diffusion in a real film may be many decades faster. The barrier wasn't checked apart from the other terms. In tests, a final mesh 1.6 times as dense moved 9 barriers by 0.01 eV on average (0.4% of their size, and 0.03 eV at most), and 21 vacancies' formation energies by 0.03 eV on average (1.4% of their size, and 0.13 eV at most). Cells of twice the size moved 14 barriers by 0.09 eV on average (3.0% of their size, and 0.39 eV at most), and 12 vacancies' formation energies by 0.07 eV on average (2.3% of their size, and 0.29 eV at most). VASP in our DFT code's place moved 7 barriers by 0.01 eV on average (0.3% of their size, and 0.02 eV at most), and 4 vacancies' formation energies by 0.01 eV on average (0.3% of their size, and 0.02 eV at most). The search can miss a lower path or form. Of 53 routes that a test searched again, twice as hard and with other potentials, 4 ended with a saddle or a resting form over 0.1 eV lower, and 2 with one that much higher, by up to 23% of the barrier. Binding energies are less sure in proportion. The denser mesh moved 7 of them by 0.03 eV on average (9% of their size, and 0.06 eV at most), and the larger cells moved 10 by 0.04 eV (10%, and 0.14 eV at most).", "doubts": ["Some of these results are doubtful; see the notes after them."], "host": {"name": "RhAl", "structure": "CsCl type", "space_group": "Pm-3m (221)", "r²SCAN lattice constants, Å": [2.979, 2.979, 2.979], "r²SCAN bulk modulus, GPa": 213, "supercell": "108 sites, at least 12.64 Å from their images", "formation energy, eV per atom": {"r²SCAN": -1.16, "PBEsol": -1.09, "RPBE": -1.06, "optB86b-vdW": -1.07}, "r²SCAN mean Bader charges, e": {"Rh": -2.15, "Al": 2.15}, "r²SCAN chemical potentials, in eV from the pure elements'": {"Rh-rich (where Al vacancies cost nothing)": {"Rh": -0.2, "Al": -2.13}, "Al-rich (where Rh vacancies cost nothing)": {"Rh": -1.98, "Al": -0.34}}}, "values": {"migration barrier, eV": {"r²SCAN": 3.63, "PBEsol": 3.57, "RPBE": 3.22, "optB86b-vdW": 3.38}, "vacancy's formation energy, eV": {"against pure Rh": {"r²SCAN": 1.98, "PBEsol": 1.94, "RPBE": 1.82, "optB86b-vdW": 1.85}, "Rh-rich (where Al vacancies cost nothing)": {"r²SCAN": 1.78, "PBEsol": 1.94, "RPBE": 1.59, "optB86b-vdW": 1.73}, "Al-rich (where Rh vacancies cost nothing)": {"r²SCAN": 0.0, "PBEsol": 0.0, "RPBE": 0.0, "optB86b-vdW": 0.0}}, "activation energy with equilibrium vacancies, eV": {"Rh-rich (where Al vacancies cost nothing)": {"r²SCAN": 5.33, "PBEsol": 5.43, "RPBE": 4.74, "optB86b-vdW": 5.04}, "Al-rich (where Rh vacancies cost nothing)": {"r²SCAN": 3.63, "PBEsol": 3.57, "RPBE": 3.22, "optB86b-vdW": 3.38}}, "binding energy of the lowest pair, eV": {"r²SCAN": 0.08, "PBEsol": 0.07, "RPBE": 0.07, "optB86b-vdW": 0.07}, "activation energy at a fixed concentration of vacancies, eV": {"r²SCAN": 3.55, "PBEsol": 3.49, "RPBE": 3.15, "optB86b-vdW": 3.31}, "r²SCAN binding energy of a pair 5.16 Å apart, eV": 0.01, "the path's highest hop that moves the guest": {"in which": "the guest moves 2.45 Å and an atom of Al moves 2.41 Å", "its top over the lowest pair, eV": {"r²SCAN": 3.41, "PBEsol": 3.2, "RPBE": 3.01, "optB86b-vdW": 3.15}}, "directions": "That barrier is for travel in all three dimensions.", "agreement": "r²SCAN, PBEsol, RPBE and optB86b-vdW put the migration barrier from 3.22 to 3.63 eV, a spread of 11% of r²SCAN's value."}, "rates": {"about": "Each is log₁₀ of a rate in s⁻¹, as ν exp(−E/kT) with that functional's energy. ν is 4.2 THz, the frequency in a sine-shaped well of the limiting hop's r²SCAN height, length and mass. That leaves out the entropy and the number of equivalent hops, which can add two or more decades, and an error of 0.1 eV is 0.75 decades at 400 °C.", "one pair's passages over the highest saddle": {"100 °C": {"r²SCAN": -36.4, "PBEsol": -35.5, "RPBE": -30.9, "optB86b-vdW": -33.0}, "400 °C": {"r²SCAN": -14.6, "PBEsol": -14.1, "RPBE": -11.5, "optB86b-vdW": -12.7}, "800 °C": {"r²SCAN": -4.4, "PBEsol": -4.1, "RPBE": -2.5, "optB86b-vdW": -3.2}}}, "the lowest form, in r²SCAN": {"form": "The guest is on a site of Rh, 0.03 Å from its centre. Empty site: Rh (4.2 Å from the guest).", "guest's nearest atoms' distances, Å": {"Al": [2.61, 2.61, 2.61, 2.61, 2.63, 2.63, 2.63, 2.63], "Rh": [2.96, 2.96, 2.96, 2.97, 2.99, 2.99]}, "guest's Bader charge, e": 0.37, "guest's Bader volume, Å³": 12.6, "guest's moment, μB": 2.21, "relaxation volume, Å³": -1.5, "atoms around the guest (x y z from it, Å)": "Al -1.53 1.51 1.49; Al 1.49 1.51 -1.53; Al -1.53 -1.51 1.49; Al 1.49 -1.51 -1.53; Al 1.55 1.44 1.55; Al 1.55 -1.44 1.55; Al -1.53 1.50 -1.53; Al -1.53 -1.50 -1.53; Rh -0.06 0.00 2.96; Rh 2.96 0.00 -0.06; Rh -0.01 2.96 -0.02; Rh -0.01 -2.97 -0.02; Rh -0.02 0.00 -2.99; Rh -2.99 0.00 -0.02"}, "the highest saddle, in r²SCAN": {"on a hop in which": "an atom of Rh moves 3.05 Å", "that atom's nearest atoms' distances, Å": {"Al": [2.31, 2.32, 2.32, 2.33]}, "guest's nearest atoms' distances, Å": {"Al": [2.5, 2.59, 2.61, 2.61, 2.61, 2.64, 2.64, 2.64], "Rh": [2.92, 2.95, 2.95, 3.0, 3.0, 3.05]}, "guest's Bader charge, e": 0.28, "guest's Bader volume, Å³": 12.7, "guest's moment, μB": 2.18, "relaxation volume, Å³": 4.9, "atoms around the guest (x y z from it, Å)": "Al 1.38 -1.55 1.39; Al -1.49 1.50 -1.49; Al 1.55 1.47 -1.49; Al -1.49 1.47 1.55; Al -1.48 -1.56 -1.48; Al 1.53 -1.55 -1.49; Al -1.49 -1.55 1.52; Al 1.59 1.39 1.59; Rh 0.03 2.92 0.03; Rh 0.03 -0.04 -2.95; Rh -2.95 -0.04 0.03; Rh 0.01 -0.05 3.00; Rh 3.00 -0.05 0.02; Rh 0.00 -3.05 0.01"}, "path": {"about": "Energies here are r²SCAN's with the quicker settings, over form A, which is the lowest with the final ones. These hops can be repeated without end, and each round advances the guest by 2.11 Å along [1 -1 0] on average.", "forms": {"A": {"energy, eV": 0.0, "form": "The guest is on a site of Rh, 0.03 Å from its centre. Empty site: Rh (4.2 Å from the guest)."}, "B": {"energy, eV": 0.07, "form": "The guest is on a site of Rh, 0.03 Å from its centre. Empty site: Rh (5.1 Å from the guest)."}, "C": {"energy, eV": 2.37, "form": "The guest is on a site of Al, 0.11 Å from its centre. Empty or shared site: Rh (2.5 Å from the guest). An atom of Al (2.6 Å from the guest) stands on a site of Rh."}}, "hops": [{"from": "A", "to": "B", "in which": "an atom of Rh moves 3.05 Å", "top, eV": 3.55}, {"from": "B", "to": "A", "in which": "an atom of Rh moves 3.05 Å", "top, eV": 3.55}, {"from": "A", "to": "C", "in which": "the guest moves 2.45 Å and an atom of Al moves 2.41 Å", "top, eV": 3.36}, {"from": "C", "to": "C", "in which": "an atom of Al moves 2.36 Å and an atom of Al moves 2.36 Å", "top, eV": 3.53}, {"from": "C", "to": "A", "in which": "the guest moves 2.45 Å and an atom of Al moves 2.41 Å", "top, eV": 3.36}]}, "notes_on_the_results": {"doubts": ["A host atom's hop limits the path, and atoms can take wrong sites well under its top. Cycles with two host atoms on wrong sites weren't tried, so the barrier is an upper bound."]}, "run_times": ["r²SCAN relaxation of the perfect supercell, in our DFT code (108 atoms): 87 s on 16 vCPUs (AMD EPYC).", "r²SCAN single points at the full cutoff, on the fine mesh with a search for lower electronic states, and on the coarse mesh, in our DFT code, 8 runs (107 to 108 atoms): 29 to 51 s each on one H100.", "single points in PBEsol, RPBE, optB86b-vdW, in our DFT code, 4 runs (107 to 108 atoms): 11 to 110 s each on one H100.", "relaxations of a reference crystal or molecule in each functional, in our DFT code, 8 runs (1 to 2 atoms): 5 to 16 s each on 8 vCPUs (AMD EPYC).", "a search for forms and paths with the learned potential PET-OMat-S 1.0, which only proposes structures (107 atoms): 270 s on 8 vCPUs (Intel Xeon).", "a stretch of the search for the lowest path, which is many r²SCAN relaxations and elastic bands, in our DFT code (107 atoms): 164 s on one H100.", "a search for single sites' forms with the learned potential PET-OMat-S 1.0, which only proposes structures, 2 runs (107 to 108 atoms): 40 to 233 s each on 4 vCPUs (AMD EPYC).", "r²SCAN relaxations of one site, in our DFT code, 2 runs (107 to 108 atoms): 32 to 139 s each on 8 vCPUs (AMD EPYC, AMD EPYC 9755)."]}